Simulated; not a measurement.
{"formula": "CsK2Ag3P2", "space_group": "R-3m", "property": "relaxed structure and formation energy", "method": {"name": "r²SCAN+rVV10", "program": "dft"}, "notes": ["A learned potential took the relaxation's first steps, and DFT finished it. No distortion of lower symmetry was looked for, except any that an order of spins or orbitals brings, so the crystal may be unstable against one.", "The hull is built from a list of measured and predicted phases of these elements, in the same method. Most of those were relaxed by a learned potential and then loosely by DFT, which in a few left the potential's cell as it was.", "In our tests the cohesive energies of 22 transition metals missed by 0.4 eV per atom on average, and a compound carries its elements' errors in proportion.", "The formation energy is relative to bcc Cs, bcc K, fcc Ag and black P (measured enthalpies usually start from red P or else from white P, which lies higher).", "Our list of phases has no other structure of this formula, so none was compared.", "The gap in r²SCAN+rVV10 is typically 20 to 30% too narrow, by our tests."], "values": {"formation_energy_eV_per_atom": -0.42, "energy_above_hull_meV_per_atom": 0, "cohesive_energy_eV_per_atom": 2.82, "band_gap_eV": 1.23, "gap_is_direct": true, "least_direct_gap_eV": 1.23, "density_g_per_cm3": 4.6, "volume_Å3_per_atom": 26.91, "magnetic_order": "none", "dimensions_of_bonding": 3, "is_polar": false, "nearest_neighbours_Å": {"Ag–P": 2.45, "K–P": 3.32, "Cs–K": 3.77}, "neighbours": {"Cs": "6 K at 3.77 Å, 6 P at 3.86 Å and 6 Ag at 3.91 Å [CsP₆ octahedron, angles 79 to 101°]", "K": "4 P (1 at 3.32 and 3 at 3.44 Å), 6 Ag at 3.56 Å and 3 Cs at 3.77 Å", "Ag": "2 P at 2.45 Å (180° apart), 4 Ag at 2.97 Å, 4 K at 3.56 Å and 2 Cs at 3.91 Å", "P": "3 Ag at 2.45 Å, 4 K (1 at 3.32 and 3 at 3.44 Å) and 3 Cs at 3.86 Å"}, "shortest_distances_of_other_pairs_Å": {"K–K": 3.91}, "lowest_mixture_of_other_formulas": [{"formula": "K3Ag3P2", "space_group": "R-3m", "share_of_atoms": 0.667, "formation_energy_eV_per_atom": -0.39, "structure_is_by_analogy": true}, {"formula": "Cs3Ag3P2", "space_group": "R-3m", "share_of_atoms": 0.333, "formation_energy_eV_per_atom": -0.413, "structure_is_from": "OQMD"}], "energy_above_that_mixture_meV_per_atom": -23}, "structure": {"cell": {"a": 5.948, "c": 21.074}, "sites": [["Cs", "3a", 0, 0, 0], ["K", "6c", 0, 0, 0.4072], ["Ag", "9d", 0.5, 0, 0.5], ["P", "6c", 0, 0, 0.2497]], "relaxed_in": "r²SCAN+rVV10", "before_relaxation": {"source": "a calculated one, made by putting other elements into a structure from the Materials Project or the Crystallography Open Database and relaxing it with the learned potential PET-OMat", "space_group": "R-3m", "cell": {"a": 6.172, "c": 21.033}, "sites": [["Cs", "3a", 0, 0, 0], ["K", "6c", 0, 0, 0.4076], ["Ag", "9d", 0.5, 0, 0.5], ["P", "6c", 0, 0, 0.2473]]}}, "notes_on_the_results": {"notes": ["The relaxed crystal is itself among the listed phases, one from OQMD.", "No moments survive from a start with parallel spins.", "The band gap is direct, at the zone-boundary point k = (0, 0, 1.5). Here k is in the reciprocal axes of the conventional cell."], "on_the_method": {"known_error": "On compounds with a large volume per atom in our tests, it missed measured formation enthalpies by 0.06 eV per atom and volumes by 1.7% on average. Its competing phases and elements may have used any of our builds. Put on one zero, their energies agreed within 0.13 meV per atom in nine of ten, but about one magnetic run in fifty ended in another state."}}, "run_times": {"relaxation_and_ground_state": ["The learned potential PET-MAD, first guess at the structure, which DFT may not use (8 atoms): 11 s on 4 vCPUs (AMD EPYC).", "r²SCAN+rVV10 single point (8 atoms, 50 k-points, spin-polarised): 10 s on 4 vCPUs (Intel Xeon 6975P-C).", "r²SCAN+rVV10 single point (8 atoms, 196 k-points): 4 s on 16 vCPUs (Intel Xeon).", "r²SCAN+rVV10 relaxation (8 atoms, 50 k-points, 5 steps): 12 s on 4 vCPUs (Intel Xeon 6975P-C).", "r²SCAN+rVV10 single point with band energies, 2 runs (8 atoms, 50 k-points): 12 s (bands at 12 k-points) and 19 s (bands at 48 k-points) on 4 vCPUs (Intel Xeon Platinum 8124M).", "Together these used 5.3 vCPU-minutes."]}}